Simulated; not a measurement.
{"guest": "C", "face": "CoSi₂(110)", "about": "C on the face and between the atoms under it. That bears on whether it gathers at the face of a growing film of CoSi2, or is buried in it. The face was cut from the crystal with a = 5.35 Å, with Co and Si outermost.", "coverage": "1 C atom in the cell, or 1.2 on each nm²", "method": "Plane-wave PAW DFT in VASP 6.6.1, with its usual datasets at 450 eV. rev-vdW-DF2 made the structures, from the proposals of the learned potential PET-MAD. RPBE, BEEF-vdW and r²SCAN+rVV10 are single points on those, with all lengths scaled to each one's own lattice. The face is an ideal one, in a small cell with no other defect, and energies are electronic unless they say otherwise. The slab is Co24Si48, 9.5 Å thick with its lowest 24 atoms held, in a cell of 0.81 nm² by 23 Å. Its k-mesh is 2×2 shifted for structures and 4×4 shifted for energies, which are extrapolated from a Gaussian smearing of 0.2 eV, and have a dipole correction. The slab's runs have no spin, and each state was tested for a magnet from one start in rev-vdW-DF2. Against rev-vdW-DF2's, lengths are +0.7% in RPBE, +0.2% in BEEF-vdW, -0.7% in r²SCAN+rVV10. A depth is measured from the surface that a ball of radius 4 Å traces as it rolls over the film's nuclei. An atom is on the face where that is negative, shallow down to 2.15 Å, and deep from there to 4.3 Å.", "search": "PET-MAD relaxed 178 starts of the atom, on the face and under it, and found 28 minima that leave the other atoms on their sites. DFT relaxed the lowest few of each zone. A zone's state is the lowest that ended there. Any structure in which whole planes of the film had slid was set aside, even if lower, since these values are for the unfaulted film. PET-MAD then tried 96 bands between near minima, and 48 pushes of the atom. A top is the highest saddle that DFT converged on the lowest route that was found between two states, and was followed down on both sides. A route may begin at any site on the face whose depth is less than −0.8 Å, since moves along the face are taken to be easier. A lower state or route may exist, and a hop this near the face needn't have the bulk's barrier. Last, as a test, each buried state with a film atom over 0.6 Å off its clean site was shaken at random, by about 0.08 Å an atom, and relaxed again. One such shake can miss an unstable state.", "known_errors": ["Our check against measurements, mostly quoted ones, had only lone atoms in pure metals, with no halogen and only two on a lattice site. It added the interstitials' zero-point energies. For the deepest H's energy against the enthalpy of solution in the bulk, in 14 cases (H), rev-vdW-DF2 was off by a mean 0.11 eV (24% of their mean size), and by 21% in the changes between them, which met our mark. The first figure is 42% in RPBE, 52% in BEEF-vdW and 23% in r²SCAN+rVV10. For the face's state against the deepest, beside the enthalpy of segregation, in 15 cases (C, S, Si and H), rev-vdW-DF2 was off by a mean 0.29 eV (23% of their mean size), and by 56% in the changes between them, which missed our mark. The first figure is 25% in RPBE, 25% in BEEF-vdW and 30% in r²SCAN+rVV10. Those on a lattice site were off by 0.70 eV (50%) and 0.75 eV (79%), against measurements that we had marked beforehand as weak.", "For the barriers against measured ones, most of which are of diffusion in the bulk and were set beside the inner hop's, in 15 cases (C, H, N and O), rev-vdW-DF2 was off by a mean 0.24 eV (18% of their mean size), and by 34% in the changes between them, which missed our mark. The first figure is 17% in RPBE, 19% in BEEF-vdW and 19% in r²SCAN+rVV10.", "In random samples, the differences between a case's states and tops moved by a mean 0.01 eV (1% of their mean size) and at most 0.10 eV, in 174 cases, with two more k-points each way in rev-vdW-DF2. Lone atoms' formation energies then moved by a mean 0.01 eV (1% of their mean size) and at most 0.14 eV, in 171 cases. The Bader charges' grid wasn't tested.", "Our DFT code, a second code with its own datasets, differed on the energies between states and tops by a mean 0.02 eV (1% of their mean size) and at most 0.14 eV, in 122 cases, and in r²SCAN+rVV10 by a mean 0.02 eV (1% of their mean size) and at most 0.15 eV, in 122 cases. It didn't repeat the formation energies.", "On lattice sites, a larger slab moved those differences in rev-vdW-DF2 by a mean 0.11 eV (13% of their mean size) and at most 0.53 eV, in 18 cases, and the formation energies by a mean 0.09 eV (5% of their mean size) and at most 0.59 eV, in 20 cases.", "Between the atoms, a larger slab moved those differences in rev-vdW-DF2 by a mean 0.08 eV (4% of their mean size) and at most 0.37 eV, in 9 cases, and the formation energies by a mean 0.05 eV (4% of their mean size) and at most 0.20 eV, in 9 cases.", "With three times the starts, on the same potential, 1 of 119 states and 1 of 15 tops were new or over 0.05 eV lower."], "states": {"on the face": {"formation_energy_eV": {"from": "CH4 less 2 H2, in the gas", "rev-vdW-DF2": 2.37, "RPBE": 2.64, "BEEF-vdW": 2.42, "r²SCAN+rVV10": 2.41, "range": "0.27 eV, 11% of their mean size", "signs": "agree"}, "in_rev-vdW-DF2": {"depth_Å": -1.06, "height_over_the_clean_face's_outermost_atoms_Å": 0.75, "nearest_neighbours_Å": {"Si": [1.82, 1.82], "Co": [1.92, 1.92]}, "bader_charge_e": -1.82, "largest_move_of_a_film_atom_Å": 0.35, "strain_energy_of_the_film_without_its_guests_on_the_structures_mesh_eV": 0.43, "wavenumbers_cm-1": "442 514 792", "it_and_its_neighbours_Å": "C 0.00 0.00 0.75; Si -0.97 -1.37 0.03; Si 0.96 1.37 0.03; Co 1.46 -1.03 0.06; Co -1.46 1.03 0.06"}}, "shallow": {"formation_energy_eV": {"from": "CH4 less 2 H2, in the gas", "rev-vdW-DF2": 2.81, "RPBE": 3.18, "BEEF-vdW": 2.9, "r²SCAN+rVV10": 3.09, "range": "0.37 eV, 12% of their mean size", "signs": "agree"}, "energy_over_that_on_the_face_eV": {"rev-vdW-DF2": 0.44, "RPBE": 0.54, "BEEF-vdW": 0.49, "r²SCAN+rVV10": 0.68, "range": "0.24 eV, 45% of their mean size", "signs": "agree"}, "in_rev-vdW-DF2": {"depth_Å": 0.16, "height_over_the_clean_face's_outermost_atoms_Å": -0.39, "nearest_neighbours_Å": {"Si": [1.83, 1.95], "Co": [1.84, 2.04]}, "bader_charge_e": -1.55, "largest_move_of_a_film_atom_Å": 0.96, "strain_energy_of_the_film_without_its_guests_on_the_structures_mesh_eV": 1.29, "wavenumbers_cm-1": "309 448 819", "it_and_its_neighbours_Å": "C 0.00 0.00 -0.39; Si -1.50 0.44 0.55; Co 1.81 0.18 -0.08; Si 0.87 -0.74 -1.97; Co -1.43 -0.55 -1.74"}}, "deep": {"formation_energy_eV": {"from": "CH4 less 2 H2, in the gas", "rev-vdW-DF2": 3.72, "RPBE": 4.08, "BEEF-vdW": 3.85, "r²SCAN+rVV10": 4.12, "range": "0.40 eV, 10% of their mean size", "signs": "agree"}, "energy_over_that_on_the_face_eV": {"rev-vdW-DF2": 1.35, "RPBE": 1.44, "BEEF-vdW": 1.44, "r²SCAN+rVV10": 1.71, "range": "0.36 eV, 24% of their mean size", "signs": "agree"}, "in_rev-vdW-DF2": {"depth_Å": 2.42, "height_over_the_clean_face's_outermost_atoms_Å": -2.7, "nearest_neighbours_Å": {"Si": [1.8, 1.83], "Co": [1.82, 1.87]}, "bader_charge_e": -1.66, "largest_move_of_a_film_atom_Å": 0.75, "strain_energy_of_the_film_without_its_guests_on_the_structures_mesh_eV": 1.4, "wavenumbers_cm-1": "311 692 888", "it_and_its_neighbours_Å": "C 0.00 0.00 -2.70; Si 0.97 -0.36 -1.23; Co -0.18 -1.44 -3.79; Si -1.05 0.86 -3.94; Co -0.06 1.71 -1.94"}}}, "barriers": {"rates": "By transition-state theory for one atom, at kT/h over the highest in free energy of the top and the two states, with no tunnelling or count of equivalent paths. Only that atom vibrates, harmonically and as in rev-vdW-DF2, with modes under 50 cm⁻¹ raised to that. At a top it has the two modes across its own motion.", "°C": [200, 300, 400], "from the face to the shallow state": {"route": "PET-MAD's route has 2 saddles, of which DFT tried the highest 2. DFT tried the tops of 3 routes.", "inward": {"barrier_eV": {"rev-vdW-DF2": 0.7, "RPBE": 0.81, "BEEF-vdW": 0.77, "r²SCAN+rVV10": 0.93, "range": "0.23 eV, 29% of their mean size"}, "rev-vdW-DF2_zero_point_change_to_the_top_eV": -0.04, "rev-vdW-DF2_prefactor_at_300_°C_per_s": "9.0e+12", "log10_rate_constant_per_s": {"rev-vdW-DF2": [5.9, 7.1, 8.0], "RPBE": [4.6, 6.1, 7.2], "BEEF-vdW": [5.0, 6.5, 7.5], "r²SCAN+rVV10": [3.4, 5.1, 6.3], "range": [2.5, 2.0, 1.7]}}, "outward": {"barrier_eV": {"rev-vdW-DF2": 0.25, "RPBE": 0.28, "BEEF-vdW": 0.29, "r²SCAN+rVV10": 0.25, "range": "0.04 eV, 15% of their mean size"}, "rev-vdW-DF2_zero_point_change_to_the_top_eV": -0.03, "rev-vdW-DF2_prefactor_at_300_°C_per_s": "6.8e+12", "log10_rate_constant_per_s": {"rev-vdW-DF2": [10.4, 10.8, 11.2], "RPBE": [10.1, 10.6, 11.0], "BEEF-vdW": [10.0, 10.5, 10.9], "r²SCAN+rVV10": [10.4, 10.8, 11.2], "range": [0.4, 0.3, 0.3]}}, "top_in_rev-vdW-DF2": {"depth_Å": 0.07, "height_over_the_clean_face's_outermost_atoms_Å": -0.14, "nearest_neighbours_Å": {"Si": [1.84, 2.02], "Co": [1.87, 2.02]}, "bader_charge_e": -1.51, "largest_move_of_a_film_atom_Å": 1.27, "strain_energy_of_the_film_without_its_guests_on_the_structures_mesh_eV": 1.31, "wavenumbers_cm-1": "434 729", "it_and_its_neighbours_Å": "C 0.00 0.00 -0.14; Si -1.42 -0.65 0.82; Co 1.81 -0.46 -0.09; Co -1.34 1.51 -0.10; Si 1.02 1.75 -0.07"}, "minima_on_its_two_sides_in_rev-vdW-DF2": {"outer": {"is": "on the face", "depth_Å": -1.06, "eV_against_the_top_on_the_structures_mesh": -0.79}, "inner": {"is": "shallow", "depth_Å": 0.49, "eV_against_the_top_on_the_structures_mesh": -0.06}}}, "from the shallow state to the deep state": {"route": "PET-MAD's route has 6 saddles, of which DFT tried the highest 4. DFT tried the tops of 3 routes.", "inward": {"barrier_eV": {"rev-vdW-DF2": 1.44, "RPBE": 1.45, "BEEF-vdW": 1.4, "r²SCAN+rVV10": 1.59, "range": "0.19 eV, 13% of their mean size"}, "rev-vdW-DF2_zero_point_change_to_the_top_eV": -0.03, "rev-vdW-DF2_prefactor_at_300_°C_per_s": "7.1e+12", "log10_rate_constant_per_s": {"rev-vdW-DF2": [-2.2, 0.5, 2.4], "RPBE": [-2.3, 0.4, 2.3], "BEEF-vdW": [-1.8, 0.8, 2.6], "r²SCAN+rVV10": [-3.8, -0.9, 1.2], "range": [2.0, 1.7, 1.4]}}, "outward": {"no_single_barrier_or_rate": "In rev-vdW-DF2 on the structures' mesh, the route passes a minimum 0.18 eV under this state, at a depth of 1.8 Å, from which it has to climb 0.80 eV. That minimum would hold the atom, and the top's height wouldn't give the time that this way takes.", "top_over_this_state_eV": {"rev-vdW-DF2": 0.53, "RPBE": 0.54, "BEEF-vdW": 0.45, "r²SCAN+rVV10": 0.56, "range": "0.11 eV, 21% of their mean size"}}, "top_in_rev-vdW-DF2": {"depth_Å": 1.06, "height_over_the_clean_face's_outermost_atoms_Å": -1.08, "nearest_neighbours_Å": {"Co": [1.88], "Si": [1.91, 1.92, 2.02]}, "bader_charge_e": -1.89, "largest_move_of_a_film_atom_Å": 1.22, "strain_energy_of_the_film_without_its_guests_on_the_structures_mesh_eV": 2.87, "wavenumbers_cm-1": "470 589", "it_and_its_neighbours_Å": "C 0.00 0.00 -1.08; Co 1.16 1.48 -1.08; Si -0.05 -0.86 0.62; Si -1.60 0.67 -1.90; Si 1.28 -1.45 -1.67"}, "minima_on_its_two_sides_in_rev-vdW-DF2": {"outer": {"is": "shallow", "depth_Å": 0.48, "eV_against_the_top_on_the_structures_mesh": -1.41}, "inner": {"is": "shallow", "depth_Å": 1.79, "eV_against_the_top_on_the_structures_mesh": -0.8}}}}, "doubts": ["Some of these results are doubtful; see the notes after them."], "notes_on_the_results": {"doubts": ["The deep state isn't the lowest that was found. A structure with one of the film's atoms moved by over 1.5 Å lies 0.05 eV lower, in rev-vdW-DF2 on the structures' mesh, and such structures weren't sought for themselves.", "The top before the shallow state may be too high, as another route couldn't be settled in DFT. Its proposed saddle didn't converge.", "The top before the deep state may be too high, as another route couldn't be settled in DFT. Its proposed saddle didn't converge.", "The top before the deep state has a minimum on its inner side that lies 0.18 eV under that side's state, so the barrier from there is that much higher."]}, "run_times": ["rev-vdW-DF2 single points on a crystal at several volumes in VASP (3 atoms): 390 s on 16 vCPUs (AMD EPYC).", "RPBE single points on a crystal at several volumes in VASP (3 atoms): 37 s on 16 vCPUs (AMD EPYC).", "BEEF-vdW single points on a crystal at several volumes in VASP (3 atoms): 445 s on 16 vCPUs (AMD EPYC).", "r²SCAN+rVV10 single points on a crystal at several volumes in VASP (3 atoms): 148 s on 16 vCPUs (AMD EPYC).", "a search with the learned potential PET-MAD, 6 runs (72 to 73 atoms): 28 to 5,515 s each on 16 vCPUs (AMD EPYC, Intel Xeon).", "rev-vdW-DF2 relaxation of a slab in VASP, with the learned potential PET-MAD choosing the steps, 15 runs (72 to 73 atoms): 313 to 951 s each on 16 vCPUs (AMD EPYC, Intel Xeon).", "rev-vdW-DF2 single point on a slab in VASP, with Bader's charges by critic2, 7 runs (72 to 73 atoms): 505 to 774 s each on 16 vCPUs (AMD EPYC, Intel Xeon).", "RPBE, BEEF-vdW and r²SCAN+rVV10 single points on a slab in VASP, 6 runs (72 to 73 atoms): 2,007 to 3,310 s each on 16 vCPUs (AMD EPYC, Intel Xeon).", "rev-vdW-DF2 test for spin in VASP (72 atoms): 1,066 s on 16 vCPUs (AMD EPYC).", "rev-vdW-DF2 test for spin, force constants of a guest, and single point without it in VASP, 5 runs (73 atoms): 881 to 1,556 s each on 16 vCPUs (AMD EPYC, Intel Xeon).", "rev-vdW-DF2 search for a saddle in VASP, with the learned potential PET-MAD choosing the steps, 12 runs (73 atoms): 470 to 1,440 s each on 16 vCPUs (AMD EPYC, Intel Xeon).", "rev-vdW-DF2 band between two minima in VASP, with the learned potential PET-MAD choosing the steps, 2 runs (73 atoms): 776 to 787 s each on 32 vCPUs (AMD EPYC).", "rev-vdW-DF2 relaxations from a saddle's two sides in VASP, with the learned potential PET-MAD choosing the steps, 2 runs (73 atoms): 1,545 to 2,176 s each on 16 vCPUs (AMD EPYC).", "rev-vdW-DF2 relaxation of a molecule, and its single points in four functionals, in VASP, 2 runs (2 to 5 atoms): 132 to 153 s each on 16 vCPUs (AMD EPYC)."]}